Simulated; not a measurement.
{"formula": "Bi8Te9", "space_group": "R-3m", "property": "electron–phonon coupling and superconductivity", "method": {"name": "An attempt at harmonic phonons and their coupling to the electrons by linear response in PBEsol, with spin–orbit coupling", "program": "dft", "known_error": "In our tests on 11 heavy superconductors it gave 0.4 to 3.4 times the measured transition temperatures, and typically 0.8 times."}, "notes": ["It's in PBEsol since we don't run r²SCAN's linear response with spin–orbit coupling."], "caution": "Some of these results are doubtful; see the notes after them.", "structure": {"cell": {"a": 4.414, "c": 105.661}, "sites": [["Bi", "6c", 0, 0, 0.1176], ["Bi", "6c", 0, 0, 0.1745], ["Bi", "6c", 0, 0, 0.3526], ["Bi", "6c", 0, 0, 0.4126], ["Te", "3a", 0, 0, 0], ["Te", "6c", 0, 0, 0.0632], ["Te", "6c", 0, 0, 0.2348], ["Te", "6c", 0, 0, 0.298], ["Te", "6c", 0, 0, 0.4672]], "relaxed_in": "r²SCAN+rVV10", "starting_structure": "a calculated one from the Materials Project"}, "values": {"electron_phonon_coupling_lambda": null, "superconducting_temperature_K": null}, "ground_state": {"method": "r²SCAN+rVV10", "program": "dft", "energy_above_hull_meV_per_atom": 1, "magnetic_order": "none"}, "notes_on_the_results": {"notes": ["No value is given. On its mesh of k-points, and without spin–orbit coupling, PBEsol gives it a gap of about 0.1 eV, so the linear response wasn't started. The crystal may be a semiconductor, or a semimetal whose small pockets that mesh misses.", "The run wasn't on the structure given, but on the one to which it relaxes again in PBEsol without dispersion forces or spin–orbit coupling.", "The remaining notes are on the crystal's structure and ground state.", "The ground state's bands, in r²SCAN+rVV10, touch or overlap only slightly, and that functional can close a real gap.", "Spin–orbit coupling takes the ground state's density of states at the Fermi level from 0.01 to 0.07 per eV per atom."]}, "run_times": {"this_property": ["PBEsol single point (17 atoms, 25 k-points): 17 s on 4 vCPUs (Intel Xeon).", "PBEsol relaxation, 2 runs (17 atoms): 10 s (49 k-points, 7 steps) and 12 s (100 k-points, 4 steps) on 16 vCPUs.", "Together these used 7.0 vCPU-minutes."]}}